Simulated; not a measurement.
{"formula": "SrS", "space_group": "Fm-3m", "property": "the optical frequencies, with the atoms that move in each", "method": {"name": "lattice dynamics at Γ, starting from the crystal as relaxed in optB86b-vdW", "program": "VASP 6.6.1", "run_in": "optB86b-vdW", "as_run": ["VASP calculated the vibrations at Γ from displacements in optB86b-vdW, for the relaxed crystal."], "in_general": "The harmonic frequencies at the zone centre of the primitive cell are calculated in the ground state's own method and magnetic order, for a metal or an insulator. They leave out the longitudinal shift, anharmonicity and the rest of the zone, so they can't show that a crystal is stable. Against 15 or more crystals' measurements, r²SCAN's and HSE06's highest frequency was typically 2 or 3% off, more if soft. Our DFT code gives the force constants, or VASP the forces on displaced atoms, from which our own scripts take them. The scripts impose the crystal's symmetry and the acoustic sum rule, and find the modes."}, "notes": ["VASP calculated the vibrations at Γ from displacements in optB86b-vdW, for the relaxed crystal."], "structure": {"cell": {"a": 6.002}, "sites": [["Sr", "4a", 0, 0, 0], ["S", "4b", 0.5, 0.5, 0.5]], "relaxed_in": "optB86b-vdW", "starting_structure": "a measured one from the Crystallography Open Database"}, "values": {"lowest_optical_vibration_at_Γ_in_cm⁻¹": 188, "highest_vibration_at_Γ_without_the_longitudinal_shift_in_cm⁻¹": 188}, "notes_on_the_results": {"notes": ["Optical vibrations at Γ in cm⁻¹: 188 (×3). Its kinetic energy is 73% S and 27% Sr. In a polar crystal these are the transverse frequencies.", "Each element's frequency in cm⁻¹, if one of its atoms moved in every primitive cell, all in step, with the other atoms held, as a root mean square over sites and directions: Sr 97 and S 160. The root mean square of all the frequencies at Γ, with the three acoustic ones as zero, is 133 cm⁻¹."]}, "run_times": {"this_calculation": ["VASP, optB86b-vdW forces in one displaced cell for Γ phonons, 2 runs (2 atoms, 7×7×7 k-mesh): 18 to 23 s each on 16 vCPUs (AMD EPYC)."]}}